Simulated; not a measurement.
{"formula": "TlCl", "space_group": "Pm-3m", "property": "the gap and the moments in a hybrid functional", "method": {"name": "a hybrid functional, starting from the crystal as relaxed in r²SCAN+rVV10", "program": "dft", "settings": {"hybrid": "PBE0"}, "run_in": "PBE0", "as_run": ["The DFT code calculated the crystal as relaxed in r²SCAN+rVV10, with no atom moved, in PBE0, which has 25% exact exchange at every range, with the rest of exchange and correlation from PBE."], "in_general": "Bands and any moments are made self-consistent in the hybrid from the ground state's magnetic order, with atoms held and without spin–orbit coupling. The less a crystal screens, the more exact exchange it needs. In our tests against 125 nonmagnetic solids' measured gaps, HSE06 was mostly nearer where PBE0 gave under 5 eV, which averaged 0.5 too wide. PBE0 was nearer above. Beyond 6.5 eV both fell short. The DFT code gives the levels and the moments, and our own scripts find the band edges among them.", "caveats": ["Spin–orbit coupling, which is left out, may narrow this gap. In our tests on 202 insulators with thallium, pooled over methods from PBE and r²SCAN to hybrids and G₀W₀, it took 0.15 eV off the gap in the median, and up to 1.0."]}, "notes": ["The DFT code calculated the crystal as relaxed in r²SCAN+rVV10, with no atom moved, in PBE0, which has 25% exact exchange at every range, with the rest of exchange and correlation from PBE."], "values": {"band_gap_by_PBE0_in_eV": 3.37}, "structure": {"cell": {"a": 3.794}, "sites": [["Tl", "1a", 0, 0, 0], ["Cl", "1b", 0.5, 0.5, 0.5]], "relaxed_in": "r²SCAN+rVV10", "starting_structure": "a measured one from the Crystallography Open Database"}, "notes_on_the_results": {"notes": ["Band gap (PBE0): 3.37 eV, direct, at X. Spin–orbit coupling, which is left out, may narrow this gap. In our tests on 202 insulators with thallium, pooled over methods from PBE and r²SCAN to hybrids and G₀W₀, it took 0.15 eV off the gap in the median, and up to 1.0. r²SCAN+rVV10's own gap is 2.36 eV, and direct."]}, "run_times": {"this_calculation": ["PBE0 single point with band energies (2 atoms, 256 k-points, bands at 1 k-point): 5 s on 16 vCPUs (Intel Xeon)."]}}